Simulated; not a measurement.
{"molecule": "Ru(OH)2", "what": "The cross section and rate for the ionisation of dihydroxoruthenium by electrons, with its polarisability, in the gas", "formula": "H2O2Ru", "ligands": {"OH": "hydroxo"}, "about": "Each species is calculated as one molecule in vacuum, in its lowest form found. Molecules are chosen to fill series, and some have never been made.", "series": ["The ions of M(OH)2, in the gas", "The ions of Ru(OH)X, in the gas", "The ions of RuX2, in the gas", "The ions of RuOₙ(OH)2, in the gas", "The ions of RuF₂₋ₙ(OH)ₙ, in the gas", "The ions of RuCl₂₋ₙ(OH)ₙ, in the gas", "The ions of Ru(OH)ₙ, in the gas"], "method": {"structure": "The lowest form found of the neutral, a quintet, from starts that the learned potential OrbMol-v2 proposed. It was relaxed in ωB97X-D3(BJ), in PySCF.", "cross_section": "The binary-encounter-Bethe (BEB) model of Kim and Rudd (Phys. Rev. A 50, 3954), a formula with no fitted constant, on the binding and kinetic energies of Hartree–Fock orbitals from PySCF 2.15.1. Those are in def2-TZVP. The level with the largest share (91%) of the orbital that ωB97X-D3(BJ)'s ion lacks is moved to ωB97M-V's vertical ionisation energy, as is any that lies above that, and the others keep Hartree–Fock's energies, which are often too deep. The rates depend strongly on those levels, so they're rougher than the peak. It's the total over all the ions that a collision gives, but leaves out excitation followed by autoionisation. Orbitals of like energies are listed together. Atoms beyond Ne have that basis uncontracted, and SBKJC core potentials, after Huo and Kim (Chem. Phys. Lett. 319, 576). Ionisation from those cores is left out.", "on_G₀W₀'s_levels": "The same sum, on ωB97X-D3(BJ)'s orbitals in that basis, with their binding energies from PySCF's G₀W₀ (density-fitted, by analytic continuation), and with no level moved. Each estimates a band of the photoelectron spectrum, without spin–orbit coupling, though beyond about 20 eV a real band often breaks up into satellites. Levels that DFT puts deeper than 40 eV only keep DFT's energies, and are marked so. A level's make-up is Löwdin's, in the free atoms' orbitals. Each spin has levels of its own, which only roughly stand for the ion's multiplets.", "dipole_and_polarisability": "ωB97M-V without its VV10 term, in PySCF, with all electrons in x2c-TZVPPall and diffuse functions. The polarisability is the electronic part alone, from the dipole in small static fields."}, "checks_against_measurements": ["On 1 measured peak cross section of a transition metal's compound, BEB on Hartree–Fock's levels is off by 0.30 Å² (2.0%), but that is too few to judge. BEB on G₀W₀'s levels is off by 9.7%.", "The rates, and the cross sections away from the peak, aren't checked.", "On 23 measured first photoelectron bands of transition metals' compounds (mostly closed shells), G₀W₀ is off by a mean of 0.25 eV (2.6%) and at most 0.7 eV, which passes the limit of 5% that was set beforehand. Their deeper levels aren't checked.", "On 16 measured polarisabilities (of hydrides, halides, three metallocenes and OsO4), ωB97M-V is off by a mean of 0.31 Å³ (3.6%), which passes the limit of 6% that was set beforehand, as do its trends. It had no case like this one, so this counts as unchecked."], "vertical_ionisation_energy_eV": {"ωB97M-V": 9.08, "PBE0-D3(BJ)": 9.05, "r²SCAN-D4": 8.82, "B2GP-PLYP-D3(BJ)": 9.11, "CCSD(T)": 9.18}, "Hartree–Fock_orbitals_[binding_eV,kinetic_eV,electrons]": [[10.4, 53.9, 1, "moved to the ionisation energy"], [11.5, 70.5, 3], [12.1, 56.2, 1], [12.5, 56.2, 2], [13.0, 59.4, 1], [13.3, 56.6, 1], [14.0, 70.6, 1], [14.2, 60.6, 1], [15.0, 71.7, 1], [15.5, 63.6, 1], [16.6, 54.4, 1], [16.6, 64.2, 1], [17.7, 54.1, 2], [19.1, 54.7, 1], [34.2, 73.8, 3], [34.8, 72.7, 1], [57.5, 60.6, 3], [65.0, 59.9, 2], [66.3, 60.6, 1], [85.7, 37.5, 1], [92.2, 37.2, 1], [558.1, 794.4, 4]], "BEB_cross_section_Å²": {"10 eV": 0.0534, "12 eV": 0.215, "15 eV": 0.989, "20 eV": 2.68, "30 eV": 5.24, "50 eV": 7.53, "70 eV": 8.28, "100 eV": 8.42, "200 eV": 7.2, "500 eV": 4.5, "1000 eV": 2.8}, "its_peak": {"eV": 90, "Å²": 8.44}, "BEB_rate_coefficient_for_Maxwellian_electrons_m³_per_s": {"kT = 2 eV": {"value": 1.6e-16, "with_the_methods'_highest_and_lowest_ionisation_energies": [1.6e-16, 1.8e-16]}, "kT = 3 eV": {"value": 1.4e-15, "with_the_methods'_highest_and_lowest_ionisation_energies": [1.4e-15, 1.5e-15]}, "kT = 5 eV": {"value": 9.6e-15, "with_the_methods'_highest_and_lowest_ionisation_energies": [9.5e-15, 9.8e-15]}, "kT = 10 eV": {"value": 5.3e-14, "with_the_methods'_highest_and_lowest_ionisation_energies": [5.2e-14, 5.3e-14]}}, "on_G₀W₀'s_levels": {"G₀W₀_levels_[binding_eV,kinetic_eV,electrons,make-up]": [[9.0, 53.4, 1, "40% Ru 4d, 30% O 2p"], [9.2, 67.3, 1, "100% Ru 4d"], [9.7, 74.4, 2, "50% O 2p, 44% Ru 4d"], [10.8, 58.4, 1, "97% O 2p"], [11.1, 68.8, 1, "100% Ru 4d"], [11.2, 56.7, 1, "88% O 2p"], [11.4, 58.0, 1, "82% O 2p"], [11.6, 61.0, 1, "98% O 2p"], [11.9, 70.0, 1, "100% Ru 4d"], [12.1, 57.5, 1, "78% O 2p"], [12.5, 61.4, 1, "79% O 2p"], [13.1, 61.9, 1, "51% O 2p, 46% Ru 4d"], [13.7, 60.2, 1, "53% Ru 4d, 45% O 2p"], [15.5, 56.7, 1, "74% O 2p"], [15.9, 56.6, 1, "69% O 2p"], [16.7, 53.6, 1, "67% O 2p"], [17.3, 55.1, 1, "61% O 2p, 23% Ru 4d"], [29.6, 74.7, 3, "77% O 2s"], [30.2, 73.9, 1, "73% O 2s"], [52.4, 60.6, 3, "99% Ru 4p", "DFT's"], [55.7, 60.5, 3, "99% Ru 4p", "DFT's"], [76.1, 37.6, 1, "99% Ru 4s", "DFT's"], [79.0, 37.6, 1, "99% Ru 4s", "DFT's"], [522.3, 793.9, 4, "100% O 1s", "DFT's"]], "BEB_cross_section_Å²": {"10 eV": 0.127, "12 eV": 0.65, "15 eV": 2.0, "20 eV": 4.2, "30 eV": 7.1, "50 eV": 9.6, "70 eV": 10.3, "100 eV": 10.3, "200 eV": 8.64, "500 eV": 5.32, "1000 eV": 3.29}, "its_peak": {"eV": 84, "Å²": 10.4}, "BEB_rate_coefficient_for_Maxwellian_electrons_m³_per_s": {"kT = 2 eV": 3.5e-16, "kT = 3 eV": 2.6e-15, "kT = 5 eV": 1.6e-14, "kT = 10 eV": 7.5e-14}, "agreement": "Its first level, at 8.98 eV, is 2% below ωB97M-V's vertical ionisation energy without its spin–orbit shift. Its peak is 23% above that on Hartree–Fock's levels, and its rate at kT = 3 eV is 88% above theirs."}, "in_ωB97M-V": {"dipole_moment_D": 1.75, "mean_polarisability_Å³": 6.92}, "atoms_in_ωB97X-D3(BJ)_Å": "Ru 0.000 0.000 0.000; O -0.221 -1.825 -0.499; H -0.367 -2.179 -1.378; O 0.208 1.820 0.522; H 0.955 2.396 0.353", "run_times": ["ωB97X-D3(BJ) relaxations of a neutral species, with its vibrations, and its single points in four functionals and with spin–orbit coupling, and its ions at that structure, its Hartree–Fock orbitals and its dipole in small fields, in PySCF (5 atoms): 947 s on 4 vCPUs (AMD EPYC).", "ωB97X-D3(BJ) single points of a neutral and its cation, with the neutral's Hartree–Fock orbitals and G0W0 levels, in PySCF (5 atoms): 33 s on 4 vCPUs (Intel Xeon)."]}